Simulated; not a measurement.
{"formula": "CuNi2(PO4)2", "space_group": "P2_1/c", "property": "Bader charges", "method": {"name": "r²SCAN+U (U = 2.4 eV on Ni), with Bader's analysis of the density", "program": "our DFT code", "known_error": "In our tests on over 100 crystals, our DFT code's and VASP's mean charges of an element differed by 0.01 e in the median, and by about 0.3 e at most, in perchlorates, where our DFT code's match a calculation with all the electrons."}, "notes": ["A Bader charge is not an oxidation state: in a salt it's usually smaller, and in an alloy it also counts how the atoms share the space.", "Our own script averages the atoms' charges, and gives any maximum of the density on a bond between two like atoms of a non-metal or metalloid to those atoms.", "The remaining notes are on the crystal's structure and ground state.", "r²SCAN+U can choose the wrong magnetic order, or give one to a crystal that really has none."], "caution": "The crystal's structure or ground state is in some doubt; see the notes after the results.", "values": {"mean_charges_e": {"Cu": 1.29, "Ni": 1.41, "P": 3.87, "O": -1.48}, "mean_basin_volumes_Å3": {"Cu": 10.2, "Ni": 9.7, "P": 2.7, "O": 13.3}}, "structure": {"cell": {"a": 4.67, "b": 9.453, "c": 7.89, "beta": 125.63}, "sites": [["Cu", "2a", 0, 0, 0], ["Ni", "4e", 0.1763, 0.1247, 0.649], ["P", "4e", 0.3414, 0.6776, 0.3503], ["O", "4e", 0.0826, 0.584, 0.1598], ["O", "4e", 0.2195, 0.6699, 0.8258], ["O", "4e", 0.2963, 0.1748, 0.1163], ["O", "4e", 0.3874, 0.6121, 0.5458]], "relaxed_in": "r²SCAN+U (U = 2.4 eV on Ni)", "starting_structure": "a calculated one from the Materials Project"}, "ground_state": {"method": "r²SCAN+U", "program": "our DFT code", "energy_above_hull_meV_per_atom": 0, "magnetic_order": "ferrimagnetic"}, "notes_on_the_results": {"notes": ["The remaining notes are on the crystal's structure and ground state.", "The crystal has moments on Cu, which has no U, and in our tests on such compounds the gap in r²SCAN+U was typically a third of HSE06's."]}, "run_times": {"this_property": ["Our DFT code, r²SCAN+U single point with Bader charges (26 atoms, 128 k-points, spin-polarised): 56 s on 16 vCPUs (AMD EPYC)."]}}